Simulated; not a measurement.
{"formula": "MnH10As4O16", "space_group": "P-1", "property": "effective masses", "method": {"name": "r²SCAN+U+rVV10 without spin–orbit coupling or phonons, as the bare bands' conductivity masses, averaged over each edge's carriers at 300 K", "program": "The DFT code and BoltzTraP2 26.3.1"}, "notes": ["A carrier's mass is the harmonic mean over directions.", "The distance to the next band is the least at one k-point, among the states within 0.1 eV of the edge.", "The moments are held in their order, which a real crystal may have lost at 300 K. Another order, even of nearly the same energy, can halve or double a heavy mass.", "Values are capped at 50 mₑ. A heavier mass is only rough, and the interpolation's noise can make it far too light.", "These masses can depend strongly on the U, and with the same U two codes differed by a quarter in one of our tests. Real carriers in such a crystal may hop as small polarons, which are left out.", "The remaining notes are on the crystal's structure and ground state.", "In our tests on oxides of divalent Mn or Ni, the gap in r²SCAN with a U was mostly too narrow, by up to 1.8 eV.", "r²SCAN+U+rVV10 can choose the wrong magnetic order, or give one to a crystal that really has none."], "caution": "Some of these results are doubtful; see the notes after them.", "values": {"electron_mass_mₑ": 0.51, "electron_masses_by_direction_mₑ": {"at 26° from [111]": 0.48, "at 20° from [1−10]": 0.52, "at 9° from [10−1]": 0.54}, "electron_density_of_states_mass_mₑ": 0.5, "effective_density_of_conduction_states_at_300_K_per_cm3": 8.9e+18, "distance_to_the_next_conduction_band_of_its_spin_eV": 1.42, "hole_mass_mₑ": "over 50", "hole_masses_by_direction_mₑ": {"at 10° from [1−1−1]": 28, "at 14° from [110]": "over 50", "at 9° from [101]": "over 50"}, "hole_density_of_states_mass_mₑ": 15, "effective_density_of_valence_states_at_300_K_per_cm3": 1.4e+21, "distance_to_the_next_valence_band_of_its_spin_eV": 0.2}, "structure": {"cell": {"a": 5.516, "b": 7.324, "c": 8.308, "alpha": 99.27, "beta": 99.06, "gamma": 92.28}, "sites": [["Mn", "1a", 0, 0, 0], ["H", "2i", 0.0028, 0.3597, 0.2497], ["H", "2i", 0.2199, 0.1398, 0.5715], ["H", "2i", 0.3452, 0.3274, 0.956], ["H", "2i", 0.3842, 0.9038, 0.2682], ["H", "2i", 0.4084, 0.415, 0.3629], ["As", "2i", 0.0384, 0.3289, 0.7434], ["As", "2i", 0.4244, 0.8288, 0.7722], ["O", "2i", 0.0963, 0.2309, 0.5522], ["O", "2i", 0.14, 0.8172, 0.8143], ["O", "2i", 0.1149, 0.4811, 0.2895], ["O", "2i", 0.1252, 0.8176, 0.177], ["O", "2i", 0.3089, 0.4097, 0.8705], ["O", "2i", 0.347, 0.1655, 0.0697], ["O", "2i", 0.4368, 0.6466, 0.6155], ["O", "2i", 0.4517, 0.0259, 0.6849]], "relaxed_in": "r²SCAN+U+rVV10 (U = 1.7 eV on Mn)", "starting_structure": "a calculated one from the Open Quantum Materials Database"}, "ground_state": {"method": "r²SCAN+U+rVV10", "program": "dft", "energy_above_hull_meV_per_atom": 18, "magnetic_order": "antiferromagnetic"}, "notes_on_the_results": {"notes": ["Holes: 28.1 mₑ at 10° from [1−1−1], 61 at 14° from [110] and 200 at 9° from [101], with a harmonic mean of 53. Their density-of-states mass, with all bands and valleys, is 14.5 mₑ. At the edge's own wavevector, the next band of its spin lies 0.28 eV lower. Among the states within 0.1 eV of the edge, that vertical distance falls to about 0.20 eV.", "The magnetic cell is twice as large as the crystal's primitive cell. That folds the bands, so the next band can be the same one, brought from another wavevector."], "on_the_method": {"known_error": "We have no test on magnets or on bands as narrow as its holes', whose masses depend strongly on the functional and the U, and whose real carriers often hop as small polarons."}}, "run_times": {"this_property": ["r²SCAN+U+rVV10 single point with band energies, 5 runs (62 atoms, 72 k-points, spin-polarised): from 67 s (bands at 51 k-points) to 7.5 min (bands at 195 k-points) on 16 vCPUs, summing to 21 min.", "BoltzTraP2, band interpolation and Boltzmann transport (62 atoms, 6 bands, 383 irreducible k-points): 3 s on 4 vCPUs (AMD EPYC).", "Together these used 5.6 vCPU-hours."]}}